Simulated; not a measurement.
{"formula": "Mg2Ag9Sn", "space_group": "P4/mmm", "property": "electric field gradients and quadrupole couplings", "method": {"name": "r²SCAN", "program": "dft", "known_error": "In our tests on 74 crystals, 83 quadrupole couplings of various elements lay typically 10% from the measured ones, and within 25% four times in five, though small ones can be far off."}, "notes": ["The gradients are for atoms at rest. Vzz is the tensor's principal value of largest size. A coupling is the size of eQVzz/h, for the isotope's tabulated quadrupole moment Q (Stone, IAEA, INDC(NDS)-0833, 2021). A site's number counts its element's sites in the structure's order.", "Spin–orbit coupling is left out, which can move the gradients at and beside Sn. In our tests it moved some heavy elements' by next to nothing, and Bi's in Bi₂Se₃ by over half.", "The remaining notes are on the crystal's structure and ground state.", "r²SCAN puts grey tin, the reference for Sn, about 0.1 eV per atom too far below white tin, the metal (against the real difference in Mehl et al., arXiv:2010.07168). So a metal's formation energy can be about 0.1 eV too high for each Sn atom, as our fit to measured intermetallics also finds, with a wide scatter. That changes its energy above the hull only where elemental Sn is a competing phase."], "caution": "Some of these results are doubtful; see the notes after them.", "values": {"sites": {"Mg": {"Vzz_1e21_V_per_m2": 0.29, "asymmetry": 0.0, "Vzz_axis": "along c", "isotope": "25Mg", "quadrupole_coupling_size_MHz": 1.41, "highest_NQR_line_MHz": 0.423}, "Ag1": {"Vzz_1e21_V_per_m2": null}, "Ag2": {"Vzz_1e21_V_per_m2": -4.41, "asymmetry": 0.12}, "Ag3": {"Vzz_1e21_V_per_m2": -2.69, "asymmetry": 0.0}, "Ag4": {"Vzz_1e21_V_per_m2": -2.94, "asymmetry": 0.48}, "Sn": {"Vzz_1e21_V_per_m2": null}}}, "structure": {"cell": {"a": 4.185, "c": 12.266}, "sites": [["Mg", "2g", 0, 0, 0.3367], ["Ag", "1c", 0.5, 0.5, 0], ["Ag", "2e", 0, 0.5, 0.5], ["Ag", "2h", 0.5, 0.5, 0.3372], ["Ag", "4i", 0, 0.5, 0.1736], ["Sn", "1a", 0, 0, 0]], "relaxed_in": "r²SCAN", "starting_structure": "a calculated one from the Alexandria database"}, "ground_state": {"method": "r²SCAN", "program": "dft", "energy_above_hull_meV_per_atom": 18, "magnetic_order": "none"}, "notes_on_the_results": {"notes": ["In 10²¹ V/m², Vzz comes out as −0.84 (asymmetry 0.00) at Ag1 and +0.57 (asymmetry 0.00) at Sn. That isn't given as a value, since it changes much with the k-points.", "At Mg, a coarser mesh of k-points changes the gradient by 9%.", "At Ag2, Ag3 and Ag4, a coarser mesh of k-points may change the gradient by up to a quarter, or by 0.04 × 10²¹ V/m² where it is small."]}, "run_times": {"this_property": ["r²SCAN single point with electric field gradients (12 atoms, 864 k-points): 6 s on 16 vCPUs (AMD EPYC).", "r²SCAN single point with electric field gradients (12 atoms, 392 k-points): 37 s on 4 vCPUs (Intel Xeon).", "Together these used 4.1 vCPU-minutes."]}}